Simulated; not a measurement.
{"formula": "Sr2HfZrO6", "space_group": "Fm-3m", "property": "infrared spectrum", "method": {"name": "r²SCAN, from the harmonic vibrations at Γ and the Born charges", "program": "dft", "known_error": "In our tests of r²SCAN on 200 measured infrared and Raman lines of 41 crystals, half of the frequencies were within 1.6% and nine in ten within 7%, soft ones worst, but no intensity was compared with a measurement."}, "notes": ["By symmetry, the optical modes are A1g + Eg + 2T2g, seen in Raman spectra alone; 4T1u, seen in infrared spectra alone; and T1g + T2u, seen in neither.", "Only a few kinds of bond are examined in naming a mode's motion, so it may also stretch others.", "The lines are at their harmonic, transverse frequencies, and a negative one is imaginary. Stability away from Γ wasn't calculated. Intensities are areas, averaged over directions and for a mole of the formula as it's written. A relative one has the largest as 100, and is null where symmetry forbids the line. Only the main shares of the kinetic energy are given.", "The values leave out spin–orbit coupling.", "The remaining notes are on the crystal's structure and ground state.", "The gap in r²SCAN is typically 20 to 30% too narrow, by our tests."], "caution": "Some of these results are doubtful; see the notes after them.", "values": {"infrared_active_lines": 4, "strongest_line_cm-1": null, "as_calculated_for_the_unstable_structure": {"strongest_line_cm-1": 578, "its_intensity_km_per_mol": 5539, "total_intensity_km_per_mol": 12448, "highest_polar_longitudinal_frequency_cm-1": 762, "lines": [{"frequency_cm-1": -174, "symmetry": "T1g", "relative_intensity": null, "raman_active": false, "kinetic_energy": "O 100%"}, {"frequency_cm-1": -45, "symmetry": "T1u", "relative_intensity": 59, "raman_active": false, "kinetic_energy": "Sr 52%, O 43%"}, {"frequency_cm-1": 74, "symmetry": "T2g", "relative_intensity": null, "raman_active": true, "kinetic_energy": "Sr 97%"}, {"frequency_cm-1": 137, "symmetry": "T2u", "relative_intensity": null, "raman_active": false, "kinetic_energy": "O 100%"}, {"frequency_cm-1": 191, "symmetry": "T1u", "relative_intensity": 59, "raman_active": false, "kinetic_energy": "O 40%, Hf 40%"}, {"frequency_cm-1": 286, "symmetry": "T1u", "relative_intensity": 6, "raman_active": false, "kinetic_energy": "Zr 74%, Hf 24%"}, {"frequency_cm-1": 376, "symmetry": "T2g", "relative_intensity": null, "raman_active": true, "kinetic_energy": "O 97%"}, {"frequency_cm-1": 578, "symmetry": "T1u", "relative_intensity": 100, "raman_active": false, "kinetic_energy": "O 98%", "motion": "stretches Zr–O and Hf–O"}, {"frequency_cm-1": 623, "symmetry": "Eg", "relative_intensity": null, "raman_active": true, "kinetic_energy": "O 100%", "motion": "stretches Hf–O and Zr–O"}, {"frequency_cm-1": 867, "symmetry": "A1g", "relative_intensity": null, "raman_active": true, "kinetic_energy": "O 100%", "motion": "stretches Hf–O and Zr–O"}]}}, "structure": {"cell": {"a": 8.265}, "sites": [["Sr", "8c", 0.25, 0.25, 0.25], ["Hf", "4a", 0, 0, 0], ["Zr", "4b", 0.5, 0.5, 0.5], ["O", "24e", 0.2491, 0, 0]], "relaxed_in": "r²SCAN", "starting_structure": "a calculated one from the Materials Project"}, "ground_state": {"method": "r²SCAN", "program": "dft", "energy_above_hull_meV_per_atom": 45, "magnetic_order": "none"}, "notes_on_the_results": {"notes": ["No line or strength counts as a value, since the structure is unstable.", "The Born charges, as means over directions and each element's atoms, are 2.54 for Sr, 5.78 for Hf, 5.81 for Zr and −2.78 for O. A line's dipole needn't follow from the mean Born charges, since their principal values run from −4.65 to −1.84 for O.", "An imaginary frequency means that in r²SCAN the crystal would distort along that vibration. Moving the atoms along the vibration at 174i cm⁻¹ would lower the space group to I4/m, R-3 or C2/m, or further, depending on how its components are combined.", "The remaining notes are on the crystal's structure and ground state.", "Another structure of this formula, one from our own calculations in space group P2_1/c, lies 45 meV per atom below the crystal."]}, "run_times": {"this_property": ["r²SCAN DFPT Γ-point phonons, permittivity and Born charges with their ground state (10 atoms, 4×4×4 k-mesh, further k-points of its own for the field's response): 67 s on 4 vCPUs (Intel Xeon)."]}}